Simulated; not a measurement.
{"formula": "Ba4NpN5", "space_group": "I4", "property": "effective masses", "method": {"name": "r²SCAN without spin–orbit coupling or phonons, as the bare bands' conductivity masses, averaged over each edge's carriers at 300 K", "program": "The DFT code and BoltzTraP2 26.3.1"}, "notes": ["A carrier's mass is the harmonic mean over directions.", "The distance to the next band is the least at one k-point, among the states within 0.1 eV of the edge.", "In reality an actinide's 5f bands are much changed by spin–orbit coupling and by correlation, which are left out, so the figures for any edge that is made of them are only a rough guide.", "Coordinates of k are in the reciprocal axes of the conventional cell.", "The remaining notes are on the crystal's structure and ground state.", "With spin–orbit coupling a gap in r²SCAN is usually too narrow, so it needn't be nearer the real one than the gap without."], "caution": "Some of these results are doubtful; see the notes after them.", "structure": {"cell": {"a": 8.55, "c": 5.59}, "sites": [["Ba", "8c", 0.1035, 0.2949, 0], ["Np", "2a", 0, 0, 0.4851], ["N", "2a", 0, 0, 0.0971], ["N", "8c", 0.079, 0.2277, 0.5024]], "relaxed_in": "r²SCAN", "starting_structure": "a calculated one from the Alexandria database"}, "values": {"electron_mass_mₑ": 4.9, "electron_masses_by_direction_mₑ": {"in the ab plane": 4.1, "along c": 8.4}, "electron_density_of_states_mass_mₑ": 5.4, "effective_density_of_conduction_states_at_300_K_per_cm3": 3.2e+20, "conduction_bottom_at": "near k = (1, 0, 0.16)", "distance_to_the_next_conduction_band_eV": 0.46, "hole_mass_mₑ": 1.0, "hole_masses_by_direction_mₑ": {"in the ab plane": 0.82, "along c": 1.8}, "hole_density_of_states_mass_mₑ": 2.7, "effective_density_of_valence_states_at_300_K_per_cm3": 1.1e+20, "valence_top_at": "zone-boundary point k = (0.5, 0.5, 0)", "distance_to_the_next_valence_band_eV": 0.42}, "ground_state": {"method": "r²SCAN", "program": "dft", "energy_above_hull_meV_per_atom": 0, "magnetic_order": "none"}, "notes_on_the_results": {"notes": ["The gap of these bands, 0.55 eV, is well under HSE06's with spin–orbit coupling, 1.46, so their edges may be other states than the real ones, or have other shapes.", "The remaining notes are on the crystal's structure and ground state.", "At its size, the gap in r²SCAN is typically 20 to 40% too narrow, by our tests, and can be under half the real one."], "on_the_method": {"known_error": "We have no test on bands as narrow as its electrons', whose masses depend strongly on the functional, and whose real carriers often hop as small polarons."}}, "run_times": {"this_property": ["r²SCAN single point with band energies, 2 runs (10 atoms, 108 k-points): 25 s (bands at 1 k-point) and 39 s (bands at 42 k-points) on 4 vCPUs (Intel Xeon).", "r²SCAN single point with band energies, 5 runs (10 atoms, 108 k-points): from 11 s (bands at 232 k-points) to 25 s (bands at 320 k-points) on 16 vCPUs, summing to 84 s.", "BoltzTraP2, band interpolation and Boltzmann transport (10 atoms, 3 bands, 589 irreducible k-points): 19 s on 4 vCPUs (Intel Xeon).", "Together these used 28 vCPU-minutes."]}}